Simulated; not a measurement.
{"material": "amorphous Sc₂O₃", "defect": "Cl in place of O", "method": "These results are calculated by density functional theory, in the hybrid HSE06 unless a key names another functional. The film is modelled by 6 periodic cells, with no surface, which were chosen from 11 for a low energy and a wide gap. First the learned potential PET-MAD-S 1.6 quenched them from the melt at about 300 K/ps, with springs to keep hot anions from pairing. r²SCAN then aged each by keeping whichever of over 100 local disturbances lowered it, and r²SCAN+rVV10 relaxed it to zero stress. Plain r²SCAN then relaxed its atoms once more. Each site is a random O atom of a cell. The film only relaxes about the defect, and isn't melted or annealed with it, so an impurity that was there during growth may be bonded otherwise. Our plane-wave PAW DFT code relaxed each charge at fixed volume and spin, first in r²SCAN (500 eV) from distorted starts and from the neighbouring charges' structures, and then in HSE06 (450 eV) from the best of those, at Γ. Spin–orbit coupling and zero-point motion are left out. Charged cells have Kumagai and Oba's correction, and vertical levels that of Gake et al., both in our own code, with the film's dielectric constants from perturbation theory in r²SCAN, at Γ in one to three of its cells. A carrier that is trapped away from the defect gets a point charge of its own, even in a neutral cell. With a distant carrier the correction is rough, and can be off by more than the error stated below.", "known_error": "In our tests, mostly on vacancies, H and main-group guests in oxides and nitrides, a site's thermodynamic level in HSE06 moved by 0.05 eV in VASP at the same structures (root mean square), by 0.2 in a cell four times as large, and by 0.2 with 60% more starts, which moved a mean of six sites by 0.1. Most hardly moved, and a few by 1 eV or more. Those starts moved HSE06's vertical levels by 0.4 eV, and formation energies in both HSE06 and r²SCAN by 0.2, apart from two sites in Si₃N₄. Where we compared them, HSE06's gaps of such cells lay from about 1.5 eV under measured ones (SiO₂ and AlN) to about 1 over (Nb₂O₅), so whether a level near an edge is in a real film's gap isn't settled.", "check_against_measurements": "In HSE06, eleven vertical levels in amorphous oxides were 0.9 eV from measured absorption, photoemission and detrapping energies (root mean square), which misses our bar of 0.6, though an absorption also has the attraction that these leave out. The error in a change was 1.2 eV, against 2.1 for predicting none. HSE06's thermodynamic levels in two silicate glasses failed against redox potentials in melts: under 80% of pairs were in order, and changes were worse than predicting none. A melt compensates each charge and these cells don't, and the errors follow the defect's charge, by about 1 eV for each unit.", "definitions": "A level is the Fermi level at which two relaxed charges are equal in energy, whatever barrier lies between them. A vertical level keeps the atoms of its first charge, and has no attraction between electron and hole. Each method's edges are its own highest filled and lowest empty levels of the same cell with nothing added. They can be tail states, and they and the film's own traps can lie on the miscoordinated atoms that a fast quench leaves. U is the level at which a charge gains an electron less that at which it loses one. It is given only at sites where every carrier is on or beside the defect, so its mean needn't be the difference of the mean levels. A carrier counts as spread if under about half of it lies in a sphere of 15 atoms' volume. So small a cell can't hold a shallow, hydrogen-like state. A state with no unpaired electron is spin-restricted. Each method has its own state of each charge, which is the lowest that it found, except that one with a spread carrier has to be 0.7 eV lower to count, and one with a carrier trapped elsewhere 0.5 eV. Charges that weren't tried can be lower, as the film itself can trap further carriers. A bond is any contact within 0.45 Å of the covalent radii's sum that no third atom bridges at over 80°. But two cations, or two anions, that have two N or O neighbours in common count as bonded only if they share a filled orbital near the gap. Formation energies have the Fermi level at the method's own valence edge, and exchange atoms with Cl₂ molecules and O₂ molecules. They leave out what the glass itself gained, where undoing the defect shows a gain. An atom's spin or share is that in its Voronoi cell. Where a state lists contacts between the film's cations, two that have an N or O neighbour in common appear only if they share a filled orbital near the gap. A real bond can be missing from that list.", "charges_tried": ["+1", "0", "−1"], "site": "5 of 6", "place_angstrom": [5.7, 11.73, 9.17], "bonds_of_the_O_that_was_there_in_r2scan": "Sc at 2.07, Sc at 2.09, Sc at 2.30, Sc at 2.41, Sc at 2.74 Å", "the_host_cells_atoms_by_number_of_bonds_in_r2scan": {"O": {"3": 8, "4": 53, "5": 2}, "Sc": {"5": 11, "6": 26, "7": 5}}, "structure_before_relaxing_made_from_the_r2scan_host": {"lattice_angstrom": [[10.518, -0.123, 0.108], [-0.118, 10.982, 0.083], [0.105, 0.084, 10.846]], "positions_angstrom": {"O1": [6.5, -0.03, 3.46], "O2": [6.84, 2.67, 5.05], "O3": [3.23, 4.29, 2.77], "O4": [3.95, -0.95, 3.33], "O5": [5.04, 7.86, 0.3], "O6": [5.99, 0.11, 6.39], "O7": [1.18, 1.28, 5.27], "O8": [9.23, 2.09, 10.16], "O9": [8.89, 8.97, 6.63], "O10": [5.4, 5.91, -1.46], "O11": [10.9, 10.58, 10.19], "O12": [6.25, -0.32, 0.74], "O13": [9.0, -0.37, 1.39], "O14": [6.27, 8.39, 5.98], "O15": [8.16, 3.49, 7.5], "O16": [5.26, 9.25, 8.31], "O17": [3.16, 1.71, 8.37], "O18": [5.86, 2.42, 2.44], "O19": [6.55, 3.13, 10.33], "O20": [8.63, 0.66, 7.03], "O21": [10.67, 5.75, 2.15], "O22": [0.53, 10.8, 7.45], "O23": [5.48, 3.18, 7.77], "O24": [0.5, 2.74, 8.07], "O25": [7.52, 6.22, 3.82], "O26": [0.6, 2.98, 2.21], "O27": [2.74, 4.35, 7.74], "O28": [1.46, 2.12, 10.8], "O29": [7.48, 7.95, 8.78], "O30": [11.72, 0.1, 1.99], "O31": [9.42, 0.78, 4.06], "O32": [5.35, 4.83, 4.64], "O33": [3.49, 9.95, 0.95], "O34": [5.79, 8.33, 3.07], "O35": [3.35, 1.62, 3.09], "O36": [3.02, 10.1, 9.26], "O37": [5.55, 5.5, 1.45], "O38": [8.7, 8.67, 3.5], "O39": [9.23, 3.96, 4.58], "O40": [8.34, 5.58, 9.3], "O41": [8.46, 2.61, 1.83], "O42": [0.13, 5.57, 7.64], "O43": [3.38, 10.1, 5.92], "O44": [1.27, 3.91, 5.24], "O45": [11.55, 6.57, 4.77], "O46": [8.19, 5.34, 1.13], "O47": [3.52, 7.18, 3.81], "O48": [-0.1, 8.02, 9.47], "O49": [8.73, 6.26, 6.18], "O50": [6.28, 5.56, 6.9], "O51": [2.6, 6.85, 1.38], "O52": [7.87, 8.06, 0.92], "O53": [2.52, 6.78, 9.68], "O54": [8.25, 10.55, 9.48], "O55": [1.39, 8.05, 7.1], "O56": [3.48, 4.03, 10.62], "O57": [3.83, 2.79, 5.69], "O58": [3.76, 6.68, 6.73], "O59": [0.93, 9.63, 4.45], "O60": [-0.04, 8.36, 1.3], "O61": [3.76, 12.43, 0.53], "O62": [0.44, 4.79, 10.35], "Sc63": [4.93, 9.73, 10.27], "Sc64": [2.27, 8.16, 5.33], "Sc65": [4.77, 0.51, 2.03], "Sc66": [1.0, 6.9, 11.03], "Sc67": [4.08, 6.03, 10.86], "Sc68": [-0.15, 9.83, 2.69], "Sc69": [2.46, 0.13, 4.19], "Sc70": [1.27, 9.39, 8.56], "Sc71": [10.0, 0.84, 8.66], "Sc72": [1.88, 3.52, 9.44], "Sc73": [7.03, 6.83, 10.56], "Sc74": [2.06, 2.59, 6.62], "Sc75": [2.07, 5.88, 3.12], "Sc76": [4.53, 3.13, 3.89], "Sc77": [4.14, 10.96, 7.67], "Sc78": [3.9, 8.4, 2.1], "Sc79": [8.91, 6.89, 2.31], "Sc80": [9.2, 7.08, 8.05], "Sc81": [5.51, 6.31, 3.33], "Sc82": [9.27, 9.21, -0.13], "Sc83": [2.1, 6.3, 7.84], "Sc84": [7.44, 4.71, 5.33], "Sc85": [7.19, 9.55, 2.24], "Sc86": [7.39, 1.07, 10.39], "Sc87": [6.74, 4.52, 8.58], "Sc88": [9.63, 4.0, 8.81], "Sc89": [10.09, -0.31, 5.8], "Sc90": [7.99, 7.82, 5.19], "Sc91": [4.67, 2.43, 9.55], "Sc92": [5.48, 7.33, 7.62], "Sc93": [4.44, 4.57, 6.56], "Sc94": [2.24, 11.23, 10.89], "Sc95": [7.3, 9.84, 7.71], "Sc96": [10.63, 2.53, 4.25], "Sc97": [6.94, 1.9, 6.86], "Sc98": [2.62, 2.8, 1.51], "Sc99": [7.62, 1.66, 3.51], "Sc100": [6.74, 3.82, 1.28], "Sc101": [9.84, 4.16, 1.33], "Sc102": [5.27, 9.84, 4.9], "Sc103": [-0.06, 5.33, 5.59], "Sc104": [-0.33, 1.41, 0.99], "Cl105": [5.7, 11.73, 9.17]}}, "gap_in_hse06_ev": 5.32, "gap_in_r2scan_ev": 4.04, "levels": [{"charges": "+1/0", "above_valence_edge_in_hse06_ev": 4.89, "below_conduction_edge_in_hse06_ev": 0.43, "above_valence_edge_in_r2scan_ev": 3.77, "notes_on_hse06": ["Here a carrier lies mainly on the film's atoms beyond the defect's first neighbours at charge 0, in a trap that the film has anyway or that the defect made."]}, {"charges": "0/−1", "above_valence_edge_in_hse06_ev": 4.97, "below_conduction_edge_in_hse06_ev": 0.35, "above_valence_edge_in_r2scan_ev": 4.01, "notes_on_hse06": ["Here a carrier lies mainly on the film's atoms beyond the defect's first neighbours at charge 0 and −1, in a trap that the film has anyway or that the defect made."]}], "states_in_hse06": [{"charge": "+1", "unpaired_electrons": 0, "lowest_of_the_charges_tried_at_fermi_levels": "below 4.89 eV", "formation_energy_in_hse06_ev": -0.34, "formation_energy_in_r2scan_ev": 0.6, "correction_included_in_hse06_ev": 0.17, "bonds_of_the_added_Cl": "Sc at 2.50, Sc at 2.62, Sc at 2.64, Sc at 2.70, Sc at 2.90 Å", "other_minima": [{"uncorrected_energy_over_this_in_hse06_ev": 0.19, "unpaired_electrons": 0}], "unpaired_electrons_tried_in_either_method": [0], "starts": {"HSE06": 2, "r²SCAN": 8}, "largest_force_ev_per_angstrom": 0.015, "relaxed_positions_of_atoms_that_moved_over_0.15_angstrom": {"O1": [6.58, -0.04, 3.61], "O2": [6.91, 2.72, 5.22], "O3": [3.07, 4.31, 2.8], "O4": [3.97, -0.83, 3.06], "O5": [5.04, 7.7, 0.3], "O6": [6.04, -0.07, 6.4], "O8": [9.5, 2.25, 10.36], "O10": [5.46, 5.71, -1.3], "O12": [6.47, 0.02, 1.04], "O14": [6.17, 8.07, 5.63], "O15": [8.22, 3.15, 7.92], "O16": [5.05, 8.96, 8.11], "O17": [3.1, 1.72, 8.78], "O18": [5.84, 2.55, 2.7], "O19": [6.57, 3.09, 10.55], "O21": [10.64, 5.69, 2.01], "O22": [0.44, 10.92, 7.41], "O23": [5.5, 3.05, 7.98], "O28": [1.55, 2.05, 10.92], "O30": [11.74, 0.12, 2.33], "O31": [9.37, 0.91, 4.18], "O33": [3.13, 9.59, 0.5], "O36": [2.82, 10.04, 8.82], "O37": [5.43, 5.45, 1.76], "O41": [8.33, 2.51, 1.82], "O43": [3.39, 9.96, 5.67], "O45": [11.42, 6.62, 4.63], "O47": [3.44, 7.32, 3.75], "O50": [6.4, 5.32, 7.02], "O53": [2.67, 7.02, 9.63], "O54": [8.36, 10.65, 9.6], "O58": [3.86, 6.46, 6.81], "Sc63": [3.94, 8.64, 9.79], "Sc64": [2.14, 8.2, 5.22], "Sc65": [4.94, 0.72, 2.15], "Sc67": [4.2, 5.86, 11.1], "Sc68": [-0.11, 9.69, 2.68], "Sc69": [2.38, 0.16, 3.97], "Sc70": [1.03, 9.39, 8.39], "Sc73": [7.03, 6.95, 10.43], "Sc76": [4.39, 3.28, 3.97], "Sc77": [4.13, 10.63, 7.4], "Sc78": [3.89, 8.48, 1.96], "Sc81": [5.47, 6.47, 3.53], "Sc86": [7.73, 1.32, 10.86], "Sc87": [6.84, 4.37, 8.75], "Sc91": [4.66, 2.54, 9.79], "Sc92": [5.63, 7.18, 7.38], "Sc93": [4.51, 4.42, 6.74], "Sc94": [2.44, 11.32, 10.45], "Sc100": [6.71, 3.91, 1.47], "Sc101": [9.81, 4.06, 1.16], "Sc102": [5.26, 9.7, 4.7], "Sc104": [-0.12, 1.32, 1.12], "Cl105": [5.74, 11.4, 9.31]}}, {"charge": "0", "unpaired_electrons": 1, "carriers": "some trapped elsewhere in the film", "lowest_of_the_charges_tried_at_fermi_levels": "above 4.89 eV and below 4.97 eV", "formation_energy_in_hse06_ev": 4.55, "formation_energy_in_r2scan_ev": 4.37, "bonds_of_the_added_Cl": "Sc at 2.51, Sc at 2.60, Sc at 2.64, Sc at 2.71, Sc at 2.73, Sc at 2.81 Å", "shortest_new_or_shortened_unbridged_contacts_between_the_films_cations": ["Sc86–Sc104 at 2.77 Å"], "atoms_with_most_spin": [{"atom": "Sc86", "spin": 0.38, "from_the_added_atom_angstrom": 2.6, "bonds": "O at 2.12, O at 2.16, O at 2.17, O at 2.23, O at 2.23, Cl at 2.60, Sc at 2.77 Å"}, {"atom": "Sc104", "spin": 0.32, "from_the_added_atom_angstrom": 5.2, "bonds": "O at 2.04, O at 2.08, O at 2.15, O at 2.17, O at 2.35, O at 2.42, O at 2.54, Sc at 2.77 Å"}], "other_minima": [{"uncorrected_energy_over_this_in_hse06_ev": 0.22, "unpaired_electrons": 1}, {"uncorrected_energy_over_this_in_hse06_ev": 0.53, "unpaired_electrons": 1, "carriers": "on or beside the defect"}], "unpaired_electrons_tried_in_either_method": [1], "starts": {"HSE06": 5, "r²SCAN": 12}, "largest_force_ev_per_angstrom": 0.043, "relaxed_positions_of_atoms_that_moved_over_0.15_angstrom": {"O8": [9.35, 2.32, 10.13], "O11": [11.04, 10.6, 10.3], "O17": [3.17, 1.66, 8.64], "O19": [6.45, 3.47, 10.34], "O30": [11.67, 0.13, 2.39], "O31": [9.34, 0.83, 4.23], "O33": [3.46, 10.04, 0.82], "O36": [3.1, 10.0, 9.11], "O41": [8.42, 2.39, 1.74], "O43": [3.41, 9.91, 5.9], "O54": [8.43, 10.55, 9.62], "O61": [3.88, 12.58, 0.51], "Sc69": [2.31, 0.16, 3.95], "Sc77": [4.13, 10.8, 7.52], "Sc86": [7.91, 1.03, 11.0], "Sc91": [4.63, 2.79, 9.64], "Sc94": [2.5, 11.44, 10.46], "Sc101": [9.82, 4.02, 1.18], "Sc104": [-0.15, 1.32, 1.06], "Cl105": [6.03, 11.84, 9.18]}}, {"charge": "−1", "unpaired_electrons": 2, "carriers": "some trapped elsewhere in the film", "lowest_of_the_charges_tried_at_fermi_levels": "above 4.97 eV", "formation_energy_in_hse06_ev": 9.53, "formation_energy_in_r2scan_ev": 8.38, "correction_included_in_hse06_ev": -0.03, "bonds_of_the_added_Cl": "Sc at 2.51, Sc at 2.60, Sc at 2.65, Sc at 2.70, Sc at 2.73, Sc at 2.84 Å", "shortest_new_or_shortened_unbridged_contacts_between_the_films_cations": ["Sc86–Sc104 at 2.77 Å"], "atoms_with_most_spin": [{"atom": "Sc86", "spin": 0.38, "from_the_added_atom_angstrom": 2.6, "bonds": "O at 2.13, O at 2.15, O at 2.17, O at 2.24, O at 2.24, Cl at 2.60, Sc at 2.77 Å"}, {"atom": "Sc104", "spin": 0.33, "from_the_added_atom_angstrom": 5.2, "bonds": "O at 2.04, O at 2.08, O at 2.15, O at 2.20, O at 2.34, O at 2.40, O at 2.51, Sc at 2.77 Å"}, {"atom": "Sc78", "spin": 0.32, "from_the_added_atom_angstrom": 5.5, "bonds": "O at 2.11, O at 2.11, O at 2.13, O at 2.13, O at 2.21, O at 2.26 Å"}, {"atom": "Sc81", "spin": 0.28, "from_the_added_atom_angstrom": 7.3, "bonds": "O at 2.02, O at 2.05, O at 2.10, O at 2.17, O at 2.27 Å"}], "other_minima": [{"uncorrected_energy_over_this_in_hse06_ev": 0.1, "unpaired_electrons": 2}, {"uncorrected_energy_over_this_in_hse06_ev": 0.26, "unpaired_electrons": 0}], "unpaired_electrons_tried_in_either_method": [0, 2], "starts": {"HSE06": 3, "r²SCAN": 16}, "largest_force_ev_per_angstrom": 0.015, "relaxed_positions_of_atoms_that_moved_over_0.15_angstrom": {"O8": [9.37, 2.3, 10.14], "O11": [11.02, 10.6, 10.31], "O17": [3.16, 1.69, 8.67], "O19": [6.51, 3.39, 10.32], "O30": [11.67, 0.12, 2.38], "O31": [9.33, 0.83, 4.22], "O33": [3.47, 10.05, 0.83], "O36": [3.06, 10.01, 9.11], "O37": [5.65, 5.51, 1.34], "O41": [8.44, 2.37, 1.74], "O43": [3.39, 9.91, 5.91], "O47": [3.39, 7.25, 3.85], "O54": [8.41, 10.54, 9.62], "O61": [3.89, 12.59, 0.52], "Sc69": [2.31, 0.17, 3.95], "Sc77": [4.11, 10.79, 7.52], "Sc81": [5.38, 6.34, 3.25], "Sc86": [7.9, 1.02, 10.99], "Sc91": [4.65, 2.79, 9.65], "Sc94": [2.5, 11.43, 10.48], "Sc101": [9.87, 4.01, 1.18], "Sc104": [-0.15, 1.3, 1.05], "Cl105": [6.02, 11.82, 9.17]}}]}